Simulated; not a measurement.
{"material": "amorphous SiO₂/largely crystalline HfO₂ with an oxide layer of 75% Ba and 25% Ta", "family": "dipole layers between amorphous silica and largely crystalline hafnia", "design": {"dopant": "Ta", "codopant": "Ba", "share": 75}, "added_cations_1e14_per_cm2": {"Ba": 5.44, "Ta": 1.81}, "method": "Learned potentials made this structure. NEP89 quenched the two films, and PET-MAD relaxed them, and then, with every mass set to 25 u, melted the middle of the stack at 5000 K, held it at 3200 K for 4.5 ps, cooled it to 1400 K in 9 ps and then to 100 K, and relaxed it. r²SCAN at 500 eV (PAW, Γ point, dipole correction) then relaxed it for up to 12 steps, towards 0.12 eV/Å. Atoms tagged 0 stayed where the potentials put them, and those tagged 2 moved as one body. The undoped stacks' and crystalline oxides' values were calculated beforehand in the DFT code, with the same PAW files. A threshold shift is the vacuum step of a blank, which is the same stack with a layer of HfO₂, less this stack's.", "check_against_measurements": "This method missed its check: for six elements, differences between mean shifts were 0.32 V off, where 0.25 was allowed and predicting no change gives 0.44. That supports a large change's direction, and not its size. The other quantities are unchecked. No measured shift was compared for Ba.", "limits": "There is no silicon channel, gate metal or fixed charge, and the layer was put at the interface by hand. The potentials have no explicit long-range electrostatics. PET-MAD's energies favour large dipoles more than r²SCAN's do, so it probably exaggerates differences between layers. The slab's free faces can set its gap. The melt's height is fixed by an assumed volume for each oxide, which the added thickness mostly repeats.", "note": "This is one small glass. Its step scatters from glass to glass by 0.6 to 1.2 V, depending on the layer, so only the mean of many is a prediction. A state's shares are as the DFT code divides it among the atoms, and another division would give other shares.", "zero_of_the_shifts": "The blank only adds HfO₂ to HfO₂, which should shift nothing, yet its vacuum step lies 0.26 ± 0.05 V from that of the stack with no layer, for an unknown cause. So the zero of these shifts is unsure by about that much, and those from the blank were mostly more negative than the measured ones.", "threshold_shift_of_all_cells_V": {"mean": -1.09, "standard_error": 0.079, "cells": 127, "mean_from_the_stack_with_no_layer": -0.825}, "r2SCAN": {"vacuum_step_hafnia_less_silica_eV": -1.471, "slab_gap_eV": 3.783, "highest_filled_state_shares": {"Si": 0.05, "O": 0.92, "Hf": 0.0, "Ta": 0.0, "Ba": 0.03}, "lowest_empty_state_shares": {"Si": 0.01, "O": 0.38, "Hf": 0.19, "Ta": 0.4, "Ba": 0.02}, "threshold_shift_V": -0.362, "largest_force_left_eV_per_angstrom": 0.111, "dopants": {"Ba": {"effective_coordination_number": 5.55, "oxygen_bond_angstrom": 2.716, "share_of_its_oxygens_on_Si": 0.63, "share_of_its_oxygens_on_Hf": 0.37}, "Ta": {"effective_coordination_number": 4.8, "oxygen_bond_angstrom": 1.927, "share_of_its_oxygens_on_Si": 0.1, "share_of_its_oxygens_on_Hf": 0.8}}, "Si_O_Si_bridges": 43, "oxygens_on_one_Si": 10, "O_O_bonds": 0}, "structure_from_the_learned_potentials": {"cell_angstrom": [10.5, 10.5, 30.0], "elements": "Si O O O O Si O Si O O O O O O O O Si O O O O Si Si O Si Si Si Si O O O O O O O O O Si O O O Si Si O O O Si O Si Si Si Si O O Si O O O O O O O Si Si O O Si Si O Si O O Hf O O O Hf O O Hf O Hf Hf Hf O O O Hf Hf Hf O O O O O O O O O O O Hf O Hf Hf O O O Hf Hf O Hf O Hf O O O O O Hf Hf O O O O O Hf O O O O Hf Hf O Hf O O O O O O O Hf Hf Ta Ba O Ba O Ba Ta O O O Ba Ba O O O O O O Ba", "tags": "1111100110011010000000000111011101111111110010011001101101101011000000012121111111212112121212121221222211211111112122222122211122122111222212221111111111111111111", "positions_angstrom": [[1.507, 9.53, 11.526], [7.96, 5.495, 11.632], [8.741, 1.728, 14.757], [2.02, 8.008, 11.283], [6.018, 3.57, 10.974], [8.188, 0.898, 6.917], [1.486, 5.811, 5.268], [5.654, 3.122, 12.472], [2.715, 5.638, 12.207], [5.612, 6.841, 7.265], [10.018, 4.666, 8.528], [8.462, 3.38, 10.158], [9.189, 5.518, 13.952], [2.063, 1.444, 7.888], [8.778, 9.178, 10.447], [3.98, 1.221, 5.94], [5.26, 0.381, 6.51], [0.76, 6.857, 7.584], [5.217, 0.581, 8.111], [10.128, 4.132, 6.021], [8.543, 2.496, 7.244], [6.962, 6.324, 8.063], [1.515, 7.2, 6.178], [6.756, 0.891, 6.105], [4.861, 9.972, 9.219], [1.602, 6.433, 11.29], [9.915, 2.724, 10.638], [8.365, 1.536, 13.174], [9.312, 0.175, 5.943], [4.856, 2.634, 15.482], [8.541, 7.84, 12.718], [2.398, 10.114, 12.771], [3.102, 7.544, 6.391], [0.044, 9.513, 12.273], [4.739, 1.83, 12.923], [3.685, 0.251, 14.828], [6.289, 9.355, 9.841], [2.166, 10.219, 14.41], [4.13, 10.41, 10.535], [1.455, 10.35, 10.149], [6.67, 5.44, 9.395], [4.811, 1.388, 14.535], [1.259, 4.335, 5.982], [4.125, 8.691, 8.526], [1.637, 5.863, 9.795], [7.865, 5.227, 7.198], [2.407, 1.551, 6.258], [0.091, 6.355, 11.906], [9.081, 6.261, 12.552], [0.943, 5.465, 8.405], [9.067, 4.085, 7.277], [7.756, 9.16, 9.199], [0.584, 3.642, 11.123], [0.387, 9.993, 7.807], [8.983, 9.26, 12.038], [1.122, 0.893, 14.812], [1.448, 0.438, 5.562], [9.486, 1.952, 12.096], [4.599, 7.026, 13.668], [7.754, 7.709, 8.496], [10.331, 1.663, 9.436], [8.077, 10.421, 8.262], [7.328, 4.476, 10.525], [3.857, 5.621, 13.445], [0.643, 8.482, 5.625], [5.111, 9.277, 6.186], [0.287, 9.986, 6.184], [4.492, 8.036, 7.069], [2.027, 2.975, 5.524], [0.948, 0.635, 8.809], [1.867, 4.512, 7.485], [1.885, 8.835, 15.164], [8.408, 9.684, 23.193], [9.16, 5.422, 16.711], [4.528, 9.677, 24.679], [5.864, 9.782, 20.526], [10.096, 7.904, 20.572], [3.575, 0.641, 18.937], [8.355, 0.804, 19.22], [2.147, 6.165, 19.315], [8.759, 7.879, 18.976], [4.762, 7.86, 20.551], [0.574, 0.923, 24.29], [2.183, 9.658, 19.265], [7.293, 0.935, 22.91], [9.109, 4.608, 19.17], [8.652, 6.342, 21.119], [5.825, 0.93, 24.304], [7.474, 6.182, 19.533], [3.166, 6.168, 23.199], [3.354, 9.607, 21.05], [1.719, 9.67, 24.718], [6.546, 4.517, 18.887], [4.528, 6.172, 24.681], [3.392, 6.258, 21.039], [1.72, 6.168, 24.718], [6.193, 0.462, 14.731], [6.973, 6.184, 24.732], [1.723, 2.669, 24.717], [0.663, 2.337, 20.675], [4.578, 4.428, 22.716], [0.576, 7.921, 24.295], [4.574, 0.925, 22.718], [0.575, 4.421, 24.294], [0.054, 1.261, 16.514], [9.067, 10.322, 16.446], [4.531, 2.68, 24.673], [6.227, 7.722, 19.043], [7.777, 2.853, 19.033], [10.38, 4.162, 20.72], [0.894, 3.222, 16.265], [4.592, 0.978, 20.591], [5.929, 2.396, 20.003], [9.859, 0.897, 20.655], [9.821, 0.935, 22.706], [3.609, 2.746, 21.068], [9.825, 7.929, 22.711], [4.578, 7.92, 22.721], [9.778, 9.684, 24.664], [5.824, 4.43, 24.306], [8.411, 6.184, 23.199], [3.807, 4.914, 18.889], [7.296, 7.932, 22.913], [6.974, 2.682, 24.726], [6.97, 9.682, 24.723], [0.694, 6.122, 20.773], [4.875, 4.345, 20.45], [8.638, 9.527, 21.058], [2.047, 0.92, 22.902], [9.779, 6.179, 24.672], [8.643, 2.766, 20.992], [8.409, 2.685, 23.195], [3.164, 9.671, 23.2], [9.551, 2.618, 17.759], [7.397, 9.464, 19.302], [3.455, 7.96, 18.942], [9.822, 4.432, 22.71], [2.051, 7.919, 22.909], [7.296, 4.437, 22.915], [2.047, 4.42, 22.904], [0.642, 9.83, 20.583], [9.781, 2.68, 24.666], [5.827, 7.928, 24.308], [3.164, 2.672, 23.196], [7.354, 0.641, 16.255], [5.141, 9.272, 12.405], [1.117, 0.271, 17.809], [7.258, 4.357, 15.28], [7.071, 2.241, 17.126], [10.224, 7.826, 16.409], [0.02, 4.437, 17.496], [1.343, 5.916, 17.269], [7.121, 2.645, 13.086], [5.053, 4.461, 13.162], [3.655, 7.261, 16.163], [3.295, 2.813, 17.458], [3.048, 5.176, 14.756], [8.056, 10.443, 12.75], [0.973, 7.931, 18.985], [1.192, 4.271, 19.103], [6.578, 9.978, 17.447], [5.946, 6.078, 20.884], [0.97, 3.775, 13.581]]}, "structure_after_r2SCAN": {"cell_angstrom": [10.5, 10.5, 30.0], "elements": "Si O O O O Si O Si O O O O O O O O Si O O O O Si Si O Si Si Si Si O O O O O O O O O Si O O O Si Si O O O Si O Si Si Si Si O O Si O O O O O O O Si Si O O Si Si O Si O O Hf O O O Hf O O Hf O Hf Hf Hf O O O Hf Hf Hf O O O O O O O O O O O Hf O Hf Hf O O O Hf Hf O Hf O Hf O O O O O Hf Hf O O O O O Hf O O O O Hf Hf O Hf O O O O O O O Hf Hf Ta Ba O Ba O Ba Ta O O O Ba Ba O O O O O O Ba", "tags": "1111100110011010000000000111011101111111110010011001101101101011000000012121111111212112121212121221222211211111112122222122211122122111222212221111111111111111111", "positions_angstrom": [[1.528, 9.53, 11.508], [7.979, 5.447, 11.563], [8.673, 1.751, 14.659], [2.076, 8.022, 11.254], [5.97, 3.548, 10.872], [8.188, 0.898, 6.917], [1.486, 5.811, 5.268], [5.61, 3.095, 12.364], [2.759, 5.646, 12.15], [5.612, 6.841, 7.265], [10.018, 4.666, 8.528], [8.405, 3.34, 10.063], [9.257, 5.381, 13.829], [2.063, 1.444, 7.888], [8.785, 9.153, 10.435], [3.98, 1.221, 5.94], [5.26, 0.381, 6.51], [0.76, 6.857, 7.584], [5.217, 0.581, 8.111], [10.128, 4.132, 6.021], [8.543, 2.496, 7.244], [6.962, 6.324, 8.063], [1.515, 7.2, 6.178], [6.756, 0.891, 6.105], [4.861, 9.972, 9.219], [1.646, 6.45, 11.253], [9.859, 2.708, 10.563], [8.332, 1.493, 13.08], [9.312, 0.175, 5.943], [4.857, 2.679, 15.383], [8.574, 7.764, 12.689], [2.406, 10.136, 12.746], [3.102, 7.544, 6.391], [0.065, 9.467, 12.25], [4.624, 1.87, 12.837], [3.566, 0.381, 14.838], [6.289, 9.358, 9.838], [2.098, 10.272, 14.369], [4.122, 10.411, 10.529], [1.456, 10.373, 10.151], [6.64, 5.453, 9.382], [4.738, 1.431, 14.443], [1.259, 4.335, 5.982], [4.125, 8.691, 8.526], [1.677, 5.861, 9.769], [7.865, 5.227, 7.198], [2.407, 1.551, 6.258], [0.127, 6.372, 11.836], [9.128, 6.191, 12.474], [0.943, 5.465, 8.405], [9.067, 4.085, 7.277], [7.755, 9.16, 9.196], [0.504, 3.655, 11.045], [0.387, 9.993, 7.807], [9.005, 9.198, 12.024], [1.01, 0.932, 14.685], [1.448, 0.438, 5.562], [9.441, 1.899, 11.994], [4.615, 6.998, 13.67], [7.754, 7.709, 8.496], [10.307, 1.651, 9.382], [8.077, 10.421, 8.262], [7.296, 4.446, 10.466], [3.885, 5.593, 13.393], [0.643, 8.482, 5.625], [5.111, 9.277, 6.186], [0.287, 9.986, 6.184], [4.492, 8.036, 7.069], [2.027, 2.975, 5.524], [0.948, 0.635, 8.809], [1.867, 4.512, 7.485], [1.822, 8.888, 15.117], [8.289, 9.74, 23.03], [9.024, 5.524, 16.591], [4.408, 9.733, 24.516], [5.747, 9.841, 20.376], [9.978, 7.971, 20.414], [3.471, 0.695, 18.77], [8.228, 0.863, 19.079], [2.016, 6.217, 19.172], [8.643, 7.943, 18.821], [4.643, 7.924, 20.387], [0.454, 0.979, 24.127], [2.077, 9.721, 19.101], [7.174, 0.991, 22.747], [8.976, 4.682, 19.014], [8.534, 6.394, 20.956], [5.705, 0.986, 24.14], [7.352, 6.24, 19.379], [3.046, 6.224, 23.036], [3.229, 9.664, 20.882], [1.599, 9.726, 24.554], [6.415, 4.573, 18.742], [4.408, 6.228, 24.518], [3.278, 6.304, 20.87], [1.6, 6.224, 24.555], [6.089, 0.452, 14.587], [6.853, 6.24, 24.568], [1.603, 2.725, 24.554], [0.539, 2.418, 20.551], [4.458, 4.484, 22.552], [0.456, 7.977, 24.131], [4.454, 0.981, 22.555], [0.455, 4.476, 24.13], [-0.077, 1.333, 16.378], [8.958, 10.379, 16.353], [4.411, 2.736, 24.509], [6.105, 7.785, 18.894], [7.659, 2.91, 18.884], [10.243, 4.235, 20.564], [0.745, 3.3, 16.102], [4.478, 1.041, 20.429], [5.814, 2.441, 19.832], [9.752, 0.965, 20.492], [9.701, 0.991, 22.543], [3.498, 2.807, 20.899], [9.705, 7.985, 22.547], [4.458, 7.976, 22.558], [9.658, 9.74, 24.501], [5.705, 4.486, 24.142], [8.291, 6.24, 23.036], [3.684, 4.974, 18.71], [7.176, 7.988, 22.75], [6.854, 2.737, 24.562], [6.851, 9.738, 24.56], [0.575, 6.185, 20.629], [4.748, 4.408, 20.274], [8.525, 9.586, 20.901], [1.927, 0.976, 22.739], [9.659, 6.234, 24.509], [8.52, 2.828, 20.831], [8.289, 2.741, 23.032], [3.044, 9.727, 23.037], [9.473, 2.679, 17.665], [7.28, 9.525, 19.157], [3.337, 8.017, 18.786], [9.703, 4.488, 22.546], [1.932, 7.975, 22.746], [7.176, 4.493, 22.752], [1.928, 4.476, 22.741], [0.525, 9.899, 20.409], [9.662, 2.736, 24.503], [5.707, 7.984, 24.145], [3.044, 2.728, 23.032], [7.247, 0.679, 16.121], [5.145, 9.23, 12.379], [0.998, 0.352, 17.665], [7.225, 4.352, 15.11], [7.005, 2.286, 16.979], [10.11, 7.924, 16.331], [-0.11, 4.514, 17.342], [1.231, 5.972, 17.114], [7.061, 2.553, 12.941], [5.099, 4.472, 13.068], [3.537, 7.229, 16.094], [3.169, 2.853, 17.29], [3.068, 5.095, 14.678], [8.076, 10.371, 12.748], [0.855, 7.987, 18.836], [1.058, 4.336, 18.947], [6.458, 10.024, 17.309], [5.823, 6.139, 20.722], [0.998, 3.722, 13.462]]}, "run_times": ["melt and quench of 2 cells with the learned potential PET-MAD, 64 runs (163 atoms): 2,052 to 5,131 s each on 4 vCPUs (AMD EPYC, Intel Xeon).", "r²SCAN relaxation, 128 runs (163 atoms): 124 to 1,197 s each on 16 vCPUs (AMD EPYC, Intel Xeon).", "HSE06 single point, 4 runs (163 atoms): 412 to 1,347 s each on 16 vCPUs (AMD EPYC, Intel Xeon)."]}